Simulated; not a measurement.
{"series": "A film of a polar (Pca2₁) fluorite-type crystal (001), 6 cation planes thick, at the polar bulk's lattice, between Ti-ended TiN(111) electrodes", "what_changes": "the film", "about": "These values are gathered from the members' own records, and the series may have further members that aren't given here. A pair of members is compared in the methods that have both. The methods disagree on it if two put it in opposite orders, each by more than any stated margin, and it's otherwise too close to tell if one is within that margin. Signs are counted likewise. A percentage is null where the mean size is within the margin. Agreement between methods doesn't show that they're right.", "quantities": [{"quantity": "the upward polarisation in the film's middle, as a share of the bulk's at the same strain, after relaxing from the upward state", "methods_and_checks": ["Each is a shorted, periodic stack at 0 K, relaxed in r²SCAN+rVV10 in VASP from one domain, with interfaces that the learned potential PET-MAD proposed. The other methods are single points on that structure. The electrodes are strained onto the film, by amounts and in cells that can differ between members. An alloy is one ordered arrangement. A stack with an electrode of pure Fe, Co or Ni has collinear spin, and any other has no spin, even if it's magnetic. The barriers' changes on switching also miss our mark. Eight are a mean of 0.7 eV (130%) from measured ones, which is worse than guessing no change. SrRuO₃'s screening length on BaTiO₃ is 2.1 and 3.4 times two measured ones. An electrode twice as thick moved two stacks' changes by 0.05 eV (14 and 10%). Faces of nearly the same energy can have very different barriers, and the search can miss a lower one. Between HfO₂, Hf₀.₅Zr₀.₅O₂ and ZrO₂ on one electrode, beyond the usual shift between those films, 30% of the barriers differed by over 0.25 eV (14% of their mean), and the worst by 2.5 eV, which can reverse the change on switching. So such a difference may come from the face that was found, and not from the film or electrode."], "members": [{"member": "HfO₂", "note": "Its cell has 79 Å², with an electrode strained by up to 1%. It has doubts on its thinness.", "r²SCAN+rVV10": 1.01}, {"member": "Hf₀.₅Zr₀.₅O₂", "note": "Its cell has 79 Å², with an electrode strained by up to 1%. The film is reconstructed at the face that the polarisation points towards, which can move a barrier by several tenths of an eV. It has doubts on its thinness.", "r²SCAN+rVV10": 0.83}, {"member": "ZrO₂", "note": "Its cell has 80 Å², with an electrode strained by up to 2%. The film is reconstructed at the face that the polarisation points towards, which can move a barrier by several tenths of an eV. It has doubts on its thinness.", "r²SCAN+rVV10": 0.76}]}]}